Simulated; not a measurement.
{"formula": "Hf2ZrPd3", "space_group": "Cmmm", "property": "electric field gradients and quadrupole couplings", "method": {"name": "r²SCAN", "program": "our DFT code", "known_error": "In our tests on 74 crystals, none a known magnet or with a U, 83 quadrupole couplings lay typically 10% from the measured ones, but small ones can be far off, and in four salts with nearly degenerate d orbitals Fe's Mössbauer splittings were mostly 1.6 to 3 times too large."}, "notes": ["The gradients are for atoms at rest. Vzz is the tensor's principal value of largest size. A coupling is the size of eQVzz/h, for the isotope's tabulated quadrupole moment Q (Stone, IAEA, INDC(NDS)-0833, 2021). A site's number counts its element's sites in the structure's order.", "Spin–orbit coupling is left out, which can move the gradients at and beside Hf. In our tests it moved some heavy elements' by next to nothing, and Bi's in Bi₂Se₃ by over half.", "The gradients are those of the magnetic state, whose order, uneven filling of the orbitals or slight distortion can give a site a gradient or an asymmetry that the structure's symmetry forbids. Where it makes a site's atoms differ, the largest is given. An NQR line leaves out the hyperfine field of that order, which would split it."], "caution": "Some of these results are doubtful; see the notes after them.", "structure": {"cell": {"a": 4.613, "b": 14.523, "c": 3.286}, "sites": [["Hf", "4i", 0, 0.3375, 0], ["Zr", "2a", 0, 0, 0], ["Pd", "2c", 0.5, 0, 0.5], ["Pd", "4j", 0, 0.1818, 0.5]], "relaxed_in": "r²SCAN", "starting_structure": "a calculated one from the Alexandria database"}, "values": {"sites": {"Hf": {"Vzz_1e21_V_per_m2": 2.74, "asymmetry": 0.98, "isotope": "177Hf", "quadrupole_coupling_size_MHz": 223, "highest_NQR_line_MHz": 42.9}, "Zr": {"Vzz_1e21_V_per_m2": -1.44, "asymmetry": 0.34, "isotope": "91Zr", "quadrupole_coupling_size_MHz": 6.14, "highest_NQR_line_MHz": 1.8}, "Pd1": {"Vzz_1e21_V_per_m2": 2.12, "asymmetry": 0.05, "isotope": "105Pd", "quadrupole_coupling_size_MHz": 33.9, "highest_NQR_line_MHz": 10.2}, "Pd2": {"Vzz_1e21_V_per_m2": 3.13, "asymmetry": 0.74, "isotope": "105Pd", "quadrupole_coupling_size_MHz": 49.9, "highest_NQR_line_MHz": 13.8}}}, "ground_state": {"method": "r²SCAN", "program": "our DFT code", "energy_above_hull_meV_per_atom": 81, "magnetic_order": "antiferromagnetic", "kind_of_order_is_decided_in_this_method": false}, "notes_on_the_results": {"notes": ["The gradient at Pd1 and Pd2 is what is left of large parts that cancel. In our repeats of gradients over 0.3 × 10²¹ V/m² that passed our other checks, our DFT code's and VASP's sizes differed by over a quarter at 3 of 36 sites of Pd and 12 of 55 of Pt.", "At Zr, Pd1 and Pd2, a coarser mesh of k-points may change the gradient by up to a quarter, or by 0.04 × 10²¹ V/m² where it is small.", "Where the asymmetry is near 1, Vzz's sign and axis say little.", "The remaining notes are on the crystal's structure and ground state.", "The magnetic order is undecided, since the lowest states are too close to rank with confidence. Only some starts reach its moments, and DFT often gives such a metal moments that the real one lacks, so this one's may not be real."]}, "run_times": {"this_property": ["Our DFT code, r²SCAN single point with electric field gradients, 2 runs (12 atoms, spin-polarised): 77 s (400 k-points) and 1.9 min (840 k-points) on 16 vCPUs (Intel Xeon)."]}}